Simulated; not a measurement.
{"formula": "CaRh3Sn6", "space_group": "Cmcm", "property": "Bader charges", "method": {"name": "r²SCAN, with Bader's analysis of the density", "program": "our DFT code", "known_error": "In our tests on over 100 crystals, our DFT code's and VASP's mean charges of an element differed by 0.01 e in the median, and by about 0.3 e at most, in perchlorates, where our DFT code's match a calculation with all the electrons."}, "notes": ["Sites are numbered by element in the order of the structure's list, and are given only where an element's atoms differ by 0.05 e or more.", "A Bader charge is not an oxidation state: in a salt it's usually smaller, and in an alloy it also counts how the atoms share the space.", "Our own script averages the atoms' charges, and gives any maximum of the density on a bond between two like atoms of a non-metal or metalloid to those atoms.", "Electrons between the atoms, as in an electride, count as an atom's unless the density has a maximum there.", "The values leave out spin–orbit coupling.", "The remaining notes are on the crystal's structure and ground state.", "r²SCAN puts grey tin, the reference for Sn, about 0.1 eV per atom too far below white tin, the metal (against the real difference in Mehl et al., arXiv:2010.07168). So a metal's formation energy can be about 0.1 eV too high for each Sn atom, as our fit to measured intermetallics also finds, with a wide scatter. That changes its energy above the hull only where elemental Sn is a competing phase."], "values": {"mean_charges_e": {"Ca": 1.41, "Rh": -0.83, "Sn": 0.18}, "charges_of_unlike_sites_e": {"Rh1": -0.87, "Rh2": -0.8, "Sn1": 0.59, "Sn2": 0.48, "Sn3": 0.07, "Sn4": -0.07}, "mean_basin_volumes_Å3": {"Ca": 16.2, "Rh": 19.1, "Sn": 25.3}}, "structure": {"cell": {"a": 7.938, "b": 26.293, "c": 4.315}, "sites": [["Ca", "4c", 0, 0.0885, 0.25], ["Rh", "4c", 0, 0.5374, 0.25], ["Rh", "8g", 0.1933, 0.7142, 0.25], ["Sn", "4c", 0, 0.2511, 0.25], ["Sn", "4c", 0, 0.6337, 0.25], ["Sn", "8g", 0.1911, 0.8313, 0.25], ["Sn", "8g", 0.2089, 0.4531, 0.25]], "relaxed_in": "r²SCAN", "starting_structure": "a guess, made by putting other elements into a known structure and scaling its cell"}, "ground_state": {"method": "r²SCAN", "program": "our DFT code", "energy_above_hull_meV_per_atom": 53, "magnetic_order": "none"}, "run_times": {"this_property": ["Our DFT code, r²SCAN single point with Bader charges (20 atoms, 192 k-points): 37 s on 16 vCPUs (Intel Xeon)."]}}